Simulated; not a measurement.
{"material": "amorphous Si₈₅Al₁₅ oxide", "family": "silicate glasses and oxynitrides", "design": {"base": "Si", "second": "Al", "second_percent": 15, "third": null, "third_percent": 0, "fourth": null, "fourth_percent": 0, "nitrogen": 0}, "nominal_atomic_percent": {"Al": 5.13, "O": 65.81, "Si": 29.06}, "method": "One cell of this glass, which learned potentials quenched from the melt and DFT then relaxed. One cell's values scatter about the glass's. Springs kept the hot anions from pairing. So fast a quench leaves more disorder than a real glass has, and the composition may really crystallise or unmix. VASP then calculated the cells in r²SCAN+rVV10 at one k-point, without spin. A cell counts as relaxed if no force is over 0.15 eV/Å. A learned potential proposes how the ions follow a strain or a field, and directions in which it slides are pinned. That can leave one cell's modulus a fifth too high. The moduli are Voigt's averages, an upper bound. Neighbours are counted within 1.32 times the cation's usual distance to its three nearest anions, and their means are over the cations. The mean bond length averages each kind of bond's median. The formation energy is from the elements' crystals and molecules, whose runs had their own cutoff and k-meshes, with no correction. The electrons' responses are plain r²SCAN's. The spectrum is of independent electrons on a finer mesh, with the empty bands raised by HSE06's shift. Tauc's line is fitted where α is 30,000 to 200,000 per cm, and no gap is given where it ends well below the cells' lowest transitions. The index is at 633 nm, from ε∞ in a finite field, with that spectrum's dispersion.", "check_against_measurements": {"summary": "Against measurements on dense films and bulk glasses of oxides and oxynitrides, this method's mean error, and its root-mean-square error in a change, were: density 1% low and 5% (45 cases); Young's modulus 18% low and 21% (29 cases); index 1% high and 3% (34 cases); dielectric constant κ 3% low and 37% (76 cases); Tauc gap 13% low and 23% (31 cases, and 1 with no value). Over amorphous materials of all sorts, they were 1% high and 2% for 50 bond lengths, and 1% high and 13% for 53 coordination numbers. No formation energy or thermal conductivity was compared.", "properties": {"density": {"bar": "met", "least_change_taken_as_resolved": "12%"}, "Young's modulus": {"bar": "missed, with an error in a change of 21% (23% among films), against a bar of 11% and 64% for predicting no change", "least_change_taken_as_resolved": "26%"}, "refractive index": {"bar": "missed, with an error in a change of 4.1% among films, against a bar of 3.5% and 19% for predicting no change", "least_change_taken_as_resolved": "7%"}, "dielectric constant κ": {"bar": "missed, with an error in a change of 37% (45% among films), against a bar of 15% and 90% for predicting no change", "least_change_taken_as_resolved": "57%"}, "Tauc gap": {"bar": "missed, with an error in a change of 23%, against a bar of 9% and 39% for predicting no change", "least_change_taken_as_resolved": "26%"}, "mean bond length": {"bar": "missed, with an error in a change of 2.7% among films, against a bar of 2% and 22% for predicting no change", "least_change_taken_as_resolved": "4%"}, "mean coordination number": {"bar": "missed, with an error in a change of 13% (15% among films), against a bar of 10% and 69% for predicting no change", "least_change_taken_as_resolved": "17%"}}}, "atoms_in_the_cell": {"Al": 6, "O": 67, "Si": 29}, "density_g_per_cm3": 2.396, "youngs_modulus_gpa": 74.025, "mean_coordination": 3.971, "mean_bond_length_angstrom": 1.638, "formation_energy_ev_per_atom": -2.958, "bulk_modulus_gpa": 48.348, "shear_modulus_gpa": 29.733, "failures": [], "structure_from_the_learned_potential": {"cubic_cell_side_angstrom": 11.242, "positions_angstrom": {"Al": [[2.628, 3.639, 9.543], [3.194, 7.265, 6.861], [1.514, 9.593, 8.754], [4.597, 6.257, 1.755], [6.932, 2.794, 2.04], [7.024, 9.891, 4.818]], "O": [[2.763, 10.782, 4.606], [1.768, 5.882, 6.604], [4.586, 0.134, 2.688], [3.138, 3.12, 2.823], [7.872, 7.292, 1.955], [6.875, 10.163, 8.964], [8.445, 0.352, 10.493], [2.626, 3.642, 5.358], [4.202, 6.468, 7.949], [6.867, 0.416, 1.402], [3.736, 7.834, 5.352], [2.469, 5.905, 4.129], [4.814, 10.964, 0.074], [5.594, 7.063, 0.64], [2.324, 9.899, 2.238], [4.209, 1.622, 4.792], [1.578, 8.421, 4.146], [6.036, 9.304, 1.959], [0.163, 1.463, 10.19], [7.67, 8.323, 4.803], [8.705, 2.246, 5.816], [2.286, 0.414, 0.135], [8.513, 3.446, 8.096], [1.834, 5.228, 9.161], [7.479, 8.814, 11.098], [1.911, 7.89, 7.942], [5.737, 2.634, 0.774], [7.219, 2.0, 3.573], [0.004, 9.866, 0.906], [6.205, 1.496, 9.6], [8.813, 8.308, 8.808], [6.459, 5.138, 7.984], [7.29, 5.626, 4.874], [0.789, 11.061, 8.152], [3.069, 10.274, 9.223], [5.406, 10.428, 4.975], [9.286, 11.047, 1.82], [6.237, 7.343, 6.615], [10.024, 7.545, 0.476], [8.807, 6.746, 6.683], [8.667, 5.752, 9.221], [10.635, 1.98, 7.676], [5.233, 6.264, 3.35], [6.873, 4.444, 2.515], [1.154, 4.726, 2.072], [9.836, 1.579, 3.634], [2.046, 3.059, 0.217], [8.197, 11.1, 4.771], [0.219, 10.637, 3.504], [4.319, 3.386, 9.825], [10.059, 3.839, 2.455], [1.27, 7.645, 0.987], [6.963, 3.917, 10.198], [3.407, 7.599, 2.452], [0.488, 8.733, 9.882], [10.28, 6.288, 2.829], [8.224, 0.852, 7.948], [0.257, 4.714, 4.585], [10.892, 6.582, 8.211], [3.563, 5.068, 1.072], [8.692, 2.156, 1.239], [0.199, 1.707, 1.514], [9.835, 8.75, 2.845], [5.136, 3.994, 4.506], [6.283, 7.569, 9.17], [3.278, 9.005, 0.106], [1.873, 2.386, 8.593]], "Si": [[5.719, 2.861, 10.424], [0.607, 1.367, 8.577], [0.098, 8.432, 0.133], [8.334, 0.576, 0.813], [3.352, 10.546, 10.759], [7.654, 4.531, 8.891], [6.731, 8.071, 1.093], [5.782, 6.601, 7.977], [7.526, 6.999, 5.695], [7.368, 0.441, 9.242], [10.079, 2.269, 2.221], [9.055, 2.12, 7.374], [9.472, 7.411, 2.017], [1.213, 6.324, 8.183], [3.808, 3.107, 4.338], [1.166, 1.58, 0.195], [4.284, 0.098, 4.29], [11.09, 4.927, 3.003], [2.516, 3.998, 1.593], [1.725, 4.959, 5.212], [8.418, 1.418, 4.458], [7.375, 8.709, 9.484], [2.895, 7.444, 4.058], [2.526, 8.544, 1.411], [10.482, 10.108, 2.315], [1.686, 9.998, 3.717], [5.517, 10.795, 1.519], [6.188, 5.062, 3.822], [9.295, 6.862, 8.224]]}}, "structure_relaxed_by_dft": {"cubic_cell_side_angstrom": 11.239, "positions_angstrom": {"Al": [[2.624, 3.648, 9.56], [3.196, 7.272, 6.852], [1.519, 9.592, 8.748], [4.591, 6.261, 1.756], [6.947, 2.804, 2.034], [7.023, 9.879, 4.811]], "O": [[2.764, 10.77, 4.605], [1.776, 5.892, 6.606], [4.576, 0.131, 2.696], [3.124, 3.097, 2.824], [7.859, 7.287, 1.956], [6.868, 10.161, 8.954], [8.427, 0.355, 10.493], [2.626, 3.645, 5.36], [4.196, 6.468, 7.945], [6.868, 0.392, 1.421], [3.738, 7.843, 5.344], [2.48, 5.901, 4.13], [4.815, 10.961, 0.078], [5.587, 7.052, 0.629], [2.326, 9.893, 2.233], [4.205, 1.621, 4.802], [1.574, 8.411, 4.132], [6.011, 9.287, 1.964], [0.153, 1.459, 10.189], [7.673, 8.315, 4.798], [8.703, 2.243, 5.812], [2.287, 0.413, 0.131], [8.517, 3.455, 8.088], [1.836, 5.232, 9.172], [7.469, 8.819, 11.101], [1.913, 7.897, 7.935], [5.752, 2.613, 0.777], [7.226, 2.009, 3.563], [0.009, 9.864, 0.906], [6.194, 1.497, 9.586], [8.815, 8.311, 8.816], [6.457, 5.136, 7.986], [7.291, 5.618, 4.876], [0.795, 11.062, 8.152], [3.076, 10.269, 9.212], [5.412, 10.422, 4.981], [9.297, 11.055, 1.809], [6.239, 7.339, 6.614], [10.01, 7.553, 0.465], [8.807, 6.738, 6.689], [8.665, 5.753, 9.228], [10.638, 1.989, 7.672], [5.238, 6.276, 3.348], [6.88, 4.454, 2.505], [1.148, 4.716, 2.075], [9.837, 1.567, 3.631], [2.043, 3.059, 0.217], [8.191, 11.089, 4.752], [0.221, 10.638, 3.501], [4.312, 3.388, 9.84], [10.049, 3.831, 2.473], [1.266, 7.64, 0.98], [6.967, 3.908, 10.199], [3.406, 7.591, 2.443], [0.495, 8.736, 9.874], [10.279, 6.292, 2.815], [8.232, 0.858, 7.952], [0.255, 4.73, 4.588], [10.893, 6.58, 8.215], [3.563, 5.06, 1.087], [8.68, 2.159, 1.242], [0.199, 1.706, 1.513], [9.82, 8.753, 2.837], [5.129, 3.998, 4.486], [6.286, 7.566, 9.166], [3.282, 9.0, 0.099], [1.875, 2.394, 8.612]], "Si": [[5.717, 2.857, 10.424], [0.609, 1.372, 8.577], [0.094, 8.431, 0.127], [8.322, 0.575, 0.818], [3.356, 10.542, 10.751], [7.655, 4.53, 8.891], [6.718, 8.064, 1.094], [5.778, 6.598, 7.976], [7.53, 6.993, 5.693], [7.363, 0.445, 9.234], [10.076, 2.263, 2.221], [9.058, 2.125, 7.37], [9.46, 7.412, 2.009], [1.218, 6.33, 8.189], [3.803, 3.102, 4.338], [1.164, 1.578, 0.192], [4.283, 0.095, 4.302], [11.081, 4.928, 3.004], [2.512, 3.989, 1.598], [1.727, 4.964, 5.213], [8.419, 1.414, 4.455], [7.372, 8.712, 9.486], [2.9, 7.443, 4.048], [2.525, 8.538, 1.403], [10.481, 10.109, 2.315], [1.685, 9.993, 3.712], [5.507, 10.786, 1.529], [6.19, 5.066, 3.814], [9.297, 6.863, 8.229]]}}, "run_times": ["melt and quench on the learned potential PET-MAD-S 1.6 (with VASP's single points, to correct its pressure), 4 runs (97 to 102 atoms): 5,007 to 5,556 s each on 4 vCPUs (AMD EPYC).", "r²SCAN+rVV10 relaxation in VASP, 6 runs (97 to 102 atoms): 191 to 400 s each on 16 vCPUs (AMD EPYC, Intel Xeon).", "r²SCAN response to a field in VASP, 4 runs (97 to 102 atoms): 709 to 927 s each on 16 vCPUs (AMD EPYC, Intel Xeon).", "r²SCAN+rVV10 force constants in VASP, 4 runs (97 to 102 atoms): 413 to 784 s each on 16 vCPUs (AMD EPYC, Intel Xeon).", "r²SCAN+rVV10 elastic constants in VASP, 6 runs (97 to 102 atoms): 454 to 1,148 s each on 16 vCPUs (AMD EPYC, Intel Xeon).", "HSE06 levels in VASP, 4 runs (97 to 102 atoms): 81 to 132 s each on 16 vCPUs (AMD EPYC, Intel Xeon).", "r²SCAN optical spectrum in VASP, 4 runs (97 to 102 atoms): 403 to 768 s each on 16 vCPUs (AMD EPYC, Intel Xeon).", "r²SCAN response to a field in VASP (again, by damped steps, as the Born charges had missed their sum rule) (97 atoms): 1,264 s on 16 vCPUs (AMD EPYC).", "melt and quench on the learned potential PET-MAD-S 1.6, 2 runs (102 atoms): 7,763 to 7,839 s each on 4 vCPUs (AMD EPYC)."]}